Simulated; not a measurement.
{"formula": "Nb2CrMn3", "space_group": "R-3m", "property": "plasma frequency and Fermi velocity", "method": {"name": "r²SCAN", "program": "The DFT code and BoltzTraP2 26.3.1", "known_error": "In our tests on 28 metals, its plasma frequencies missed the measured ones by 13% in the median and were mostly too high, most of all in the magnets Fe and FeSn, at 1.7 and 2.6 times the measured."}, "notes": ["BoltzTraP2 interpolated the bands from 264 irreducible k-points. The sums over the Fermi surface are at 300 K, without spin–orbit coupling. The plasma frequency is Drude's, unscreened. All electrons are taken to have one mean free path λ, which isn't calculated. Correlations that make electrons heavier are left out.", "These are the figures of the magnetic order that is given, and can change much with that order.", "The remaining notes are on the crystal's structure and ground state.", "r²SCAN puts the magnetic metals Cr, Fe and Co too low in energy beside many of their compounds, so one that has been made can seem unstable, most of all where that element is among its competing phases.", "r²SCAN can give a metal moments that are too large, or that the real one lacks, and can choose the wrong order."], "structure": {"cell": {"a": 5.013, "c": 11.71}, "sites": [["Nb", "6c", 0, 0, 0.3747], ["Cr", "3a", 0, 0, 0], ["Mn", "9d", 0.5, 0, 0.5]], "relaxed_in": "r²SCAN", "starting_structure": "a calculated one from the Alexandria database"}, "values": {"plasma_frequency_eV": 3.24, "rms_fermi_velocity_1e5_m_per_s": 2.58, "resistivity_times_mean_free_path_1e-16_ohm_m2": 13.7, "lowest_plasma_frequency_eV": 3.04, "highest_plasma_frequency_eV": 3.61, "resistivity_times_mean_free_path_along_best_axis_1e-16_ohm_m2": 11.6, "resistivity_times_mean_free_path_along_worst_axis_1e-16_ohm_m2": 15.1, "spin_polarisation_of_current_percent": -12}, "ground_state": {"method": "r²SCAN", "program": "dft", "energy_above_hull_meV_per_atom": 48, "magnetic_order": "ferrimagnetic"}, "notes_on_the_results": {"notes": ["The plasma frequency is 3.04 eV in the ab plane and 3.61 along c, with a root mean square of 3.24.", "The resistivity times λ is 15.1 × 10⁻¹⁶ Ω m² in the ab plane and 11.6 along c, with a harmonic mean of 13.7.", "The mean plasma frequency is 2.15 eV for the majority spin and 2.42 eV for the minority spin, which add in squares. In these sums the two spins have 0.64 and 0.22 states per eV and atom, with root-mean-square velocities of 1.98 and 3.83 × 10⁵ m/s. With one relaxation time, the current's spin polarisation is 12%, in favour of the minority spin."]}, "run_times": {"this_property": ["r²SCAN single point with band energies, 3 runs (6 atoms, 10×10×10 k-mesh, spin-polarised): from 10 s (bands at 111 k-points) to 17 s (bands at 320 k-points) on 16 vCPUs (AMD EPYC), summing to 44 s.", "BoltzTraP2, band interpolation and Boltzmann transport, 2 runs (6 atoms, 11 bands): 6 s (111 irreducible k-points) and 6 s (264 irreducible k-points) on 4 vCPUs (AMD EPYC).", "Together these used 13 vCPU-minutes."]}}